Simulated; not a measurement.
{"formula": "KAmBr3", "space_group": "Cmcm", "property": "refractive index and optical absorption", "method": {"name": "r²SCAN+rVV10 by independent particles, moved to HSE06's gap, without excitons, local fields, phonons or spin–orbit coupling", "program": "dft", "known_error": "In our test on PbTe, whose gap spin–orbit coupling nearly closes, this method falsely made it a solar cell of 28% efficiency."}, "notes": ["Spin–orbit coupling, which is left out, may change the gap and this spectrum.", "The onsets share the error of HSE06's gap. We have no test on such magnets, and in our tests on four magnetic dioxides of actinides HSE06 missed the measured gap by 0.3 eV on average.", "Coordinates of k are in the reciprocal axes of the conventional cell.", "The remaining notes are on the crystal's structure and ground state.", "Nearly all the compounds of Am from which the hull is built are copies of like elements' compounds, so a missing competing phase is likelier than usual.", "In our tests against measurement, r²SCAN bound trivalent americium too weakly, by about 0.8 eV for each Am atom, and tetravalent by 0.4. So it can make americium divalent where it really isn't.", "r²SCAN puts the filled 5f levels of americium too high and the empty ones too low, so the real gap may be much wider than r²SCAN's, as it was by 1.5 to 2 eV in our tests of three dioxides.", "The ground state's two gaps alone don't show whether spin–orbit coupling has inverted the bands.", "With spin–orbit coupling a gap in r²SCAN+rVV10 is usually too narrow, unless the bands are inverted, so it needn't be nearer the real one than the gap without.", "r²SCAN+rVV10 can choose the wrong magnetic order, or give one to a crystal that really has none."], "caution": "Some of these results are doubtful; see the notes after them.", "values": {"refractive_index_at_long_wavelengths": 1.89, "electronic_permittivity": 3.56, "refractive_index_at_589_nm": 2.1, "refractive_index_at_589_nm_by_polarisation": {"along a": 2.36, "along b": 1.93, "along c": 1.97}, "birefringence_at_long_wavelengths": 0.121, "birefringence_at_589_nm": 0.437, "abbe_number": null, "onset_of_direct_absorption_at_1_per_μm_eV": 2.18, "onset_above_band_gap_eV": 0.05, "onset_of_direct_absorption_at_10_per_μm_eV": 3.25, "direct_absorption_at_589_nm_per_μm": 0, "efficiency_of_an_ideal_solar_cell_0.5_μm_thick_by_direct_absorption_percent": 18.5}, "structure": {"cell": {"a": 4.336, "b": 14.121, "c": 10.991}, "sites": [["K", "4c", 0, 0.2505, 0.25], ["Am", "4a", 0, 0, 0], ["Br", "4c", 0, 0.9198, 0.25], ["Br", "8f", 0, 0.3595, 0.5624]], "relaxed_in": "r²SCAN+rVV10", "starting_structure": "a guess, made by putting other elements into another crystal's structure, with its cell estimated from like compounds, by learned potentials and a fit to DFT's volumes"}, "ground_state": {"method": "r²SCAN+rVV10", "program": "dft", "energy_above_hull_meV_per_atom": 35, "magnetic_order": "ferromagnetic", "kind_of_order_is_decided_in_this_method": false}, "notes_on_the_results": {"notes": ["Spin–orbit coupling takes much of r²SCAN+rVV10's gap, so this spectrum, which lacks it, may be far from the real one.", "Every transition is moved up by 1.30 eV, which makes the least direct gap 2.14 eV, as in HSE06. That is also its band gap, to within 0.02 eV.", "The transition across r²SCAN+rVV10's least direct gap, at the zone-boundary point k = (0, 1, 0), is weak: its Kane energy 2|p|²/m is 0.40 eV, as a mean over polarisations (1.2 along a, 0.00 along b and 0.00 along c). That is summed over the 3 transitions within about 0.03 eV of the lowest. No transition at that point up to 3.0 eV higher has a mean Kane energy of 1 eV.", "Some polarisation reaches 1 per μm at 2.16 eV, and at 2.54 eV all of them do, a spread of 0.39 eV. By axis, it is first reached at 2.16 eV along a, 2.34 eV along b and 2.54 eV along c.", "Up to 9 eV, the mean ε₂, smoothed by 0.1 eV, has peaks of 1.4 at 2.5 eV, 1.9 at 3.5 eV and 0.60 at 5.6 eV.", "The mean index doesn't rise from 656 nm to 486, where it is 2.01 and 1.98, so it has no Abbe number.", "Sunlight (AM1.5G) offers 11.9 mA/cm² above the band gap of 2.13 eV, of which a film 500 nm thick on a mirror, with no reflection at its front, absorbs 11.0. With only the radiative loss of a perfect absorber with that gap, a film's efficiency would be 18.5%. That is as uncertain as the absorption near the edge.", "The shift exceeds the gap that it corrects, so the strength of the absorption near the edge is uncertain. Where that absorption is strong, the index is uncertain too, even at long wavelengths. In a magnet one shift for all transitions is crude, and those within an ion's own shell, which colour many such crystals, are missing. With Am, spin–orbit coupling could lower the edge by anything from almost nothing to about 1.2 eV, and no value from this spectrum is corrected for that. If p, d or f levels of Am form a band edge, spin–orbit coupling mixes them, which can brighten a weak or forbidden transition, though not one that parity forbids, and can shrink the spread between polarisations. r²SCAN+rVV10 misplaces the f levels of Am, so the transitions from or to them are unreliable.", "The remaining notes are on the crystal's structure and ground state.", "The magnetic order is undecided, since the lowest states are too close to rank with confidence.", "The gap depends on the order: in r²SCAN+rVV10 and on the same k-points, another state, with opposed spins and no net moment, has a gap that is 0.12 eV wider."]}, "run_times": {"this_property": ["HSE06 single point with band energies (10 atoms, 24 k-points, bands at 4 k-points, spin-polarised): 3.0 min on 16 vCPUs (Intel Xeon).", "r²SCAN+rVV10 single point with independent-particle optics, 2 runs (10 atoms, 160 k-points, spin-polarised): 56 s (1 k-point for the optics, 41 empty bands) and 9.7 min (82 empty bands, k·p interpolation between the k-points) on 16 vCPUs (Intel Xeon).", "Together these used 3.7 vCPU-hours."]}}